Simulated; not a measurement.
{"formula": "MnGa2Se4", "space_group": "I-42m", "property": "shifts of the vibrations at Γ with pressure", "method": {"name": "harmonic modes at Γ, from force constants by displacements in r²SCAN, in cells with 2% less and more volume, with the shape and atoms relaxed, in the same magnetic order", "program": "The DFT code, with our own scripts for the modes and their slopes", "known_error": "We haven't tested a magnet's slopes against measurement, but in 14 insulators without moments, half of 62 measured slopes, all under 10 cm⁻¹ per GPa, were met within 0.4."}, "notes": ["A Grüneisen parameter is −d ln ν/d ln V, and a slope is that times the frequency over the bulk modulus, both at zero pressure and 0 K.", "In our tests, two codes' Grüneisen parameters differed by up to 0.15 for lines above 170 cm⁻¹, and mostly by up to 0.4 for those from 90 to 150, and none under 90 was compared. For a line near 90 cm⁻¹ that pressure softens fast, they were −5.9 and −4.4.", "Polar modes are taken at their transverse frequencies.", "The remaining notes are on the crystal's structure and ground state.", "A real form can lie above another if it is made at high pressure or temperature. DFT can also misrank two forms, as r²SCAN puts rutile above anatase, and hcp Co above bcc.", "r²SCAN can choose the wrong magnetic order, or give one to a crystal that really has none."], "caution": "The crystal's structure or ground state is in some doubt; see the notes after the results.", "structure": {"cell": {"a": 5.469, "c": 11.677}, "sites": [["Mn", "2a", 0, 0, 0], ["Ga", "4d", 0, 0.5, 0.25], ["Se", "8i", 0.232, 0.232, 0.3755]], "relaxed_in": "r²SCAN", "starting_structure": "a calculated one from the Materials Project"}, "values": {"highest_mode_slope_cm-1_per_GPa": 3.6, "highest_mode_gruneisen_parameter": 0.54, "least_gruneisen_parameter_of_modes_from_50_cm-1": -0.5, "modes": [{"frequency_cm-1": 78, "symmetry": "E", "allowed_in": "Raman and infrared", "gruneisen_parameter": -0.5, "slope_cm-1_per_GPa": -0.9, "kinetic_energy_and_motion": "Se 57%, Ga 23%, Mn 20%"}, {"frequency_cm-1": 90, "symmetry": "B1", "allowed_in": "Raman", "gruneisen_parameter": 0.0, "slope_cm-1_per_GPa": 0.0, "kinetic_energy_and_motion": "Ga 58%, Se 42%"}, {"frequency_cm-1": 107, "symmetry": "E", "allowed_in": "Raman and infrared", "gruneisen_parameter": 0.1, "slope_cm-1_per_GPa": 0.2, "kinetic_energy_and_motion": "Se 62%, Ga 28%"}, {"frequency_cm-1": 115, "symmetry": "B2", "allowed_in": "Raman and infrared", "gruneisen_parameter": 0.3, "slope_cm-1_per_GPa": 0.8, "kinetic_energy_and_motion": "Se 67%, Mn 32%"}, {"frequency_cm-1": 136, "symmetry": "A1", "allowed_in": "Raman", "gruneisen_parameter": 1.6, "slope_cm-1_per_GPa": 5.3, "kinetic_energy_and_motion": "Se 100%"}, {"frequency_cm-1": 190, "symmetry": "A2", "allowed_in": "neither Raman nor infrared", "gruneisen_parameter": 0.72, "slope_cm-1_per_GPa": 3.4, "kinetic_energy_and_motion": "Se 100%; stretches Ga–Se"}, {"frequency_cm-1": 195, "symmetry": "A1", "allowed_in": "Raman", "gruneisen_parameter": 0.71, "slope_cm-1_per_GPa": 3.4, "kinetic_energy_and_motion": "Se 100%"}, {"frequency_cm-1": 216, "symmetry": "E", "allowed_in": "Raman and infrared", "gruneisen_parameter": 0.96, "slope_cm-1_per_GPa": 5.1, "kinetic_energy_and_motion": "Ga 43%, Se 35%, Mn 22%; stretches Ga–Se"}, {"frequency_cm-1": 220, "symmetry": "B2", "allowed_in": "Raman and infrared", "gruneisen_parameter": 1.05, "slope_cm-1_per_GPa": 5.7, "kinetic_energy_and_motion": "Mn 55%, Se 45%; stretches Mn–Se"}, {"frequency_cm-1": 220, "symmetry": "E", "allowed_in": "Raman and infrared", "gruneisen_parameter": 1.25, "slope_cm-1_per_GPa": 6.8, "kinetic_energy_and_motion": "Se 44%, Mn 33%, Ga 23%; stretches Mn–Se and Ga–Se"}, {"frequency_cm-1": 227, "symmetry": "E", "allowed_in": "Raman and infrared", "gruneisen_parameter": 0.95, "slope_cm-1_per_GPa": 5.3, "kinetic_energy_and_motion": "Ga 56%, Se 40%; stretches Ga–Se"}, {"frequency_cm-1": 236, "symmetry": "B1", "allowed_in": "Raman", "gruneisen_parameter": 1.15, "slope_cm-1_per_GPa": 6.7, "kinetic_energy_and_motion": "Se 58%, Ga 42%; stretches Ga–Se"}, {"frequency_cm-1": 270, "symmetry": "B2", "allowed_in": "Raman and infrared", "gruneisen_parameter": 0.54, "slope_cm-1_per_GPa": 3.6, "kinetic_energy_and_motion": "Ga 72%, Se 26%; stretches Ga–Se"}], "bulk_modulus_GPa": 41, "percent_change_of_axes_for_1_percent_of_volume": {"a": 0.25, "c": 0.49}}, "measured": ["Measured on MnGa2Se4 (low-pressure tetragonal phase, I-4): bulk modulus 44 GPa (high-pressure X-ray diffraction)."], "ground_state": {"method": "r²SCAN", "program": "dft", "energy_above_hull_meV_per_atom": 12, "magnetic_order": "antiferromagnetic"}, "notes_on_the_results": {"notes": ["A separate calculation of its harmonic spectrum, by frozen waves, found no imaginary mode at its own wavevectors.", "The remaining notes are on the crystal's structure and ground state.", "The crystal lies 12 meV per atom above another structure of this formula, a measured one (COD 7222755) in space group I-4.", "Without a U, the gap in r²SCAN of a compound with moments on an open d shell can be several times too narrow."]}, "run_times": {"this_property": ["r²SCAN relaxation in a fixed cell, 5 runs (14 atoms, 128 k-points, spin-polarised): from 19 s (1 step) to 32 s (3 steps) on 16 vCPUs (AMD EPYC), summing to 2.0 min.", "r²SCAN finite-difference Γ-point phonons with their ground state, 3 runs (14 atoms, 64 k-points, spin-polarised): 86 s to 3.8 min each on 16 vCPUs, summing to 6.8 min.", "Together these used 2.3 vCPU-hours."]}}